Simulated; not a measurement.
{"formula": "BaCaF4", "space_group": "P4/mmm", "property": "band gap under pressure", "method": {"name": "r²SCAN, from cells of slightly less and more volume with the shape and atoms relaxed, at 0 K", "program": "dft", "known_error": "In our tests of r²SCAN on nine mostly stiff crystals without moments, the gap's dE/d ln V was on average 1.0 eV from the measured one and its dE/dP 7 meV per GPa, though a soft crystal's error per GPa can be many times that."}, "notes": ["The remaining notes are on the crystal's structure and ground state.", "The gap of a halide in r²SCAN is typically 25 to 35% too narrow, by our tests."], "structure": {"cell": {"a": 4.072, "c": 5.965}, "sites": [["Ba", "1a", 0, 0, 0], ["Ca", "1d", 0.5, 0.5, 0.5], ["F", "4i", 0, 0.5, 0.2772]], "relaxed_in": "r²SCAN", "starting_structure": "a calculated one from the Alexandria database"}, "values": {"gap_slope_with_pressure_meV_per_GPa": 19.4, "gap_slope_with_log_volume_eV": -1.37, "least_direct_gap_slope_with_log_volume_eV": -2.29, "hydrostatic_bulk_modulus_GPa": 71.0}, "ground_state": {"method": "r²SCAN", "program": "dft", "energy_above_hull_meV_per_atom": 63, "band_gap_eV": 6.78, "magnetic_order": "none"}, "notes_on_the_results": {"notes": ["With 2% less and more volume (steps of 0.02 in ln V), and the shape and atoms relaxed, the pressure changes by +1.48 and −1.36 GPa, which is a bulk modulus of 71.0 GPa. Each 1% of volume changes a by 0.38% and c by 0.24%.", "The r²SCAN gap changes by +25 meV when squeezed and by −30 meV when stretched, so dE/d ln V is −1.37 eV and dE/dP is 19.4 meV per GPa.", "The least direct gap changes by +43 meV when squeezed and by −48 meV when stretched, so its dE/d ln V is −2.29 eV and its dE/dP is 32.2 meV per GPa."]}, "run_times": {"this_property": ["r²SCAN relaxation in a fixed cell, 5 runs (6 atoms, 392 k-points): from 8 s (1 step) to 16 s (3 steps) on 4 vCPUs (AMD EPYC), summing to 54 s.", "r²SCAN single point with band energies, 3 runs (6 atoms, 96 k-points, bands at 66 k-points): 9 s each on 4 vCPUs (AMD EPYC), summing to 27 s.", "Together these used 5.4 vCPU-minutes."]}}